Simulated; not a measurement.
{"formula": "BaTe3O7", "space_group": "P2_1/c", "property": "orbital make-up of the electronic states", "method": {"name": "r²SCAN, with Löwdin's projections of the states", "program": "our DFT code", "known_error": "In our tests on 61 crystals, our DFT code and VASP agreed within 0.05 eV on a centre and 1 point on a share nine times in ten, but another choice of orbitals often changes a share by 10 to 60% of itself, and typically moves a centre by 0.1 eV, or by 0.3 for an early metal's d and 0.7 for a metal's p."}, "notes": ["Our DFT code projects the states on free atoms' orbitals, made orthogonal by Löwdin's method, and our own script averages over energy, so counts and shares are approximate.", "A shell's centre is the mean energy of the middle 80% of its filled states, over all its element's atoms, and its marks are the means around their 10% and 90% points. Its count includes its share of the bonds, so a formally empty shell has one too.", "What a shell has below the lowest energy that is counted, as in the 2s bands of N, O and F, is left out, so its count can be short.", "Energies are from the valence-band top, and states are counted down to −12 eV, or −17 for Ba 5p and Te 5s. A shell may have gaps between its marks, so its centre is a mean and needn't be a level. Weight in a distant band can pull a mark far out, and the centre too.", "The shares of the highest filled and the lowest empty state are means over any states that are degenerate with them. Those within 0.3 eV can differ, since a flatter band nearby can outweigh that state.", "The rest of the states lies in shells that aren't named, such as most elements' outer s, or in no orbital, as between the atoms. Most metals' empty p shells aren't projected on, so their neighbours' counts and shares take in part of that weight.", "The empty d shell of Ba is projected on for the shares, and not for the counts.", "The d shell of Ba is wide enough to take in part of the neighbours' states, so its weight in the filled states can be too high.", "These states are calculated without spin–orbit coupling, which would split Ba 5p and Te 5p.", "The remaining notes are on the crystal's structure and ground state.", "The gap in r²SCAN is typically 20 to 30% too narrow, by our tests."], "values": {"filled_shells": {"Ba 5p": {"electrons_per_atom": 6.0, "centre_eV": -10.63, "lower_mark_eV": -10.8, "upper_mark_eV": -10.0}, "Te 5s": {"electrons_per_atom": 1.4, "centre_eV": -8.16, "lower_mark_eV": -10.7, "upper_mark_eV": -0.7}, "Te 5p": {"electrons_per_atom": 1.9, "centre_eV": -4.13, "lower_mark_eV": -6.5, "upper_mark_eV": -0.9}, "O 2p": {"electrons_per_atom": 5.0, "centre_eV": -2.47, "lower_mark_eV": -6.2, "upper_mark_eV": -0.6}}, "shares_within_0.3_eV_of_the_valence_band_top_percent": {"O 2p": 70, "Te 5p": 14, "Te 5s": 12, "Ba 5d": 1, "the rest": 3}, "shares_within_0.3_eV_of_the_conduction_band_bottom_percent": {"Te 5p": 54, "O 2p": 24, "Ba 5d": 3, "Te 5s": 2, "the rest": 17}, "shares_of_the_highest_filled_state_percent": {"O 2p": 71, "Te 5p": 13, "Te 5s": 12, "the rest": 3}, "shares_of_the_lowest_empty_state_percent": {"Te 5p": 54, "O 2p": 24, "Ba 5d": 3, "Te 5s": 2, "the rest": 17}}, "structure": {"cell": {"a": 10.303, "b": 5.29, "c": 15.704, "beta": 121.15}, "sites": [["Ba", "4e", 0.0803, 0.2404, 0.3949], ["Te", "4e", 0.2356, 0.2281, 0.2079], ["Te", "4e", 0.3129, 0.7399, 0.1066], ["Te", "4e", 0.4235, 0.6952, 0.9074], ["O", "4e", 0.063, 0.2145, 0.7118], ["O", "4e", 0.1585, 0.5236, 0.0961], ["O", "4e", 0.1585, 0.0285, 0.0886], ["O", "4e", 0.2441, 0.7293, 0.4725], ["O", "4e", 0.2569, 0.6279, 0.7692], ["O", "4e", 0.3959, 0.1456, 0.4343], ["O", "4e", 0.4198, 0.1156, 0.6202]], "relaxed_in": "r²SCAN", "starting_structure": "a measured one from the Crystallography Open Database"}, "ground_state": {"method": "r²SCAN", "program": "our DFT code", "energy_above_hull_meV_per_atom": 0, "magnetic_order": "none"}, "notes_on_the_results": {"notes": ["The highest energy at which Ba 5p holds most of the states is −10.40 eV, with no empty range between that and the next filled states."]}, "run_times": {"this_property": ["Our DFT code, r²SCAN single point with density of states, 2 runs (44 atoms, 45 k-points, 330-point k-mesh for the density of states): 2.8 to 3.5 min each on 16 vCPUs (AMD EPYC).", "Of these, the runs added for the analysis of the shells (methods run: r²SCAN) used 55 vCPU-minutes.", "Of these, the runs added for the analysis of the band edges (methods run: r²SCAN) used 45 vCPU-minutes.", "A calculation may also rest on runs that weren't added for it."]}}